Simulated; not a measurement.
{"formula": "Rb3Ag2CuCl8", "space_group": "C2/m", "property": "orbital make-up of the electronic states", "method": {"name": "r²SCAN+U+rVV10 (U = 3 eV on Cu), with Löwdin's projections of the states", "program": "our DFT code", "known_error": "In our tests on eleven compounds of Cr to Ni, VASP's U, which acts on other orbitals than our DFT code's, gave the d states 1 to 9 points more of the valence edge, in one made the lowest empty state another band's, and moved the d states' centre up by up to 0.4 eV and the anion's p down by up to 0.6 in the five where those were compared, while another choice of orbitals often changes a share by 10 to 60% of itself."}, "notes": ["Our DFT code projects the states on free atoms' orbitals, made orthogonal by Löwdin's method, and our own script averages over energy, so counts and shares are approximate.", "A shell's centre is the mean energy of the middle 80% of its filled states, over all its element's atoms, and its marks are the means around their 10% and 90% points. Its count includes its share of the bonds, so a formally empty shell has one too.", "Energies are from the valence-band top, and states are counted down to −12 eV, or −17 for Rb 4p and Cl 3p. A shell may have gaps between its marks, so its centre is a mean and needn't be a level. Weight in a distant band can pull a mark far out, and the centre too.", "The U lowers the filled states of the shell that it acts on and raises the empty ones, so these figures depend on its size.", "The shares of the highest filled and the lowest empty state are means over any states that are degenerate with them. Those within 0.3 eV can differ, since a flatter band nearby can outweigh that state.", "The rest of the states lies in shells that aren't named, such as most elements' outer s, or in no orbital, as between the atoms. Most metals' empty p shells aren't projected on, so their neighbours' counts and shares take in part of that weight.", "These states are calculated without spin–orbit coupling, which would split Rb 4p.", "The remaining notes are on the crystal's structure and ground state.", "In our tests on five chlorides and bromides, the gap in r²SCAN with a U was up to 1.5 eV too narrow."], "values": {"filled_shells": {"Rb 4p": {"electrons_per_atom": 6.0, "centre_eV": -9.19, "lower_mark_eV": -9.6, "upper_mark_eV": -9.0}, "Ag 4d": {"electrons_per_atom": 9.7, "centre_eV": -2.39, "lower_mark_eV": -3.9, "upper_mark_eV": -0.7}, "Cu 3d": {"electrons_per_atom": 9.4, "centre_eV": -3.43, "lower_mark_eV": -4.6, "upper_mark_eV": -1.6}, "Cl 3p": {"electrons_per_atom": 5.6, "centre_eV": -2.0, "lower_mark_eV": -4.2, "upper_mark_eV": -0.6}}, "shares_within_0.3_eV_of_the_valence_band_top_percent": {"Cl 3p": 54, "Ag 4d": 35, "Cu 3d": 2, "the rest": 9}, "shares_within_0.3_eV_of_the_conduction_band_bottom_percent": {"Cl 3p": 61, "Cu 3d": 21, "Ag 4d": 15, "the rest": 3}, "shares_of_the_highest_filled_state_percent": {"Cl 3p": 53, "Ag 4d": 35, "Cu 3d": 2, "the rest": 9}, "shares_of_the_lowest_empty_state_percent": {"Cl 3p": 59, "Cu 3d": 19, "Ag 4d": 19, "the rest": 3}}, "structure": {"cell": {"a": 13.185, "b": 6.523, "c": 9.224, "beta": 102.74}, "sites": [["Rb", "2a", 0, 0, 0], ["Rb", "4i", 0.3542, 0, 0.6205], ["Ag", "4i", 0.2856, 0, 0.1703], ["Cu", "2c", 0, 0, 0.5], ["Cl", "4i", 0.1633, 0, 0.327], ["Cl", "4i", 0.3598, 0, 0.9613], ["Cl", "8j", 0.0822, 0.236, 0.6583]], "relaxed_in": "r²SCAN+U+rVV10 (U = 3 eV on Cu)", "starting_structure": "a calculated one from the Alexandria database"}, "ground_state": {"method": "r²SCAN+U+rVV10", "program": "our DFT code", "energy_above_hull_meV_per_atom": 73, "magnetic_order": "none"}, "notes_on_the_results": {"notes": ["The highest energy at which Rb 4p holds most of the states is −8.97 eV, and the next band begins 3.60 eV above that.", "The remaining notes are on the crystal's structure and ground state.", "The crystal's relaxation began in space group P-3m1 with 14 atoms in the primitive cell, and didn't keep that symmetry."]}, "run_times": {"this_property": ["Our DFT code, r²SCAN+U+rVV10 single point with density of states (14 atoms, 100 k-points, 700-point k-mesh for the density of states): 1.8 min on 16 vCPUs (Intel Xeon)."]}}